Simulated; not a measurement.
{"formula": "SrLaAl", "space_group": "Cmcm", "property": "electric field gradients and quadrupole couplings", "method": {"name": "r²SCAN", "program": "dft", "known_error": "In our tests on 74 crystals, none a known magnet or with a U, 83 quadrupole couplings lay typically 10% from the measured ones, but small ones can be far off, and in four salts with nearly degenerate d orbitals Fe's Mössbauer splittings were mostly 1.6 to 3 times too large."}, "notes": ["The gradients are those of the magnetic state, whose order, uneven filling of the orbitals or slight distortion can give a site a gradient or an asymmetry that the structure's symmetry forbids.", "The remaining notes are on the crystal's structure and ground state.", "r²SCAN can give a metal moments that are too large, or that the real one lacks, and can choose the wrong order."], "caution": "Some of these results are doubtful; see the notes after them.", "values": {"sites": null}, "structure": {"cell": {"a": 4.658, "b": 22.763, "c": 4.397}, "sites": [["Sr", "4c", 0, 0.1867, 0.25], ["La", "4c", 0, 0.4299, 0.25], ["Al", "4c", 0, 0.0338, 0.25]], "relaxed_in": "r²SCAN", "starting_structure": "a calculated one from the Alexandria database"}, "ground_state": {"method": "r²SCAN", "program": "dft", "energy_above_hull_meV_per_atom": 63, "magnetic_order": "ferromagnetic", "kind_of_order_is_decided_in_this_method": false}, "notes_on_the_results": {"notes": ["The gradients are for atoms at rest. Vzz is the tensor's principal value of largest size, in 10²¹ V/m², and η its asymmetry. C_Q is the size of eQVzz/h, for ²⁷Al, which has spin 5/2 and Q = +146.6 mb (Stone, IAEA, INDC(NDS)-0833, 2021). None is given as a value, since a gradient at Al didn't settle.", "The gradient at Al didn't settle, since its Vzz of about −0.56 changes by 0.28 on a coarser mesh of k-points.", "Vzz at other sites: Sr −3.60, La +9.21.", "At another element's site that isn't called unsure, a coarser mesh of k-points may change the gradient by up to a quarter, or by 0.04 × 10²¹ V/m² where it is small.", "The remaining notes are on the crystal's structure and ground state.", "The magnetic order is undecided, since a rougher run with opposed spins, which are slight within the atomic spheres, ended near or below parallel spins and wasn't followed up."]}, "run_times": {"this_property": ["r²SCAN single point with electric field gradients, 2 runs (6 atoms, spin-polarised): 2.7 min (1,728 k-points) and 5.2 min (800 k-points) on 16 vCPUs (AMD EPYC)."]}}